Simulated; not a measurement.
{"formula": "ScMg2Zr4", "space_group": "Cmmm", "property": "orbital make-up of the electronic states", "method": {"name": "r²SCAN, with Löwdin's projections of the states", "program": "our DFT code", "known_error": "In our tests on 61 crystals, our DFT code and VASP agreed within 0.05 eV on a centre and 1 point on a share nine times in ten, but another choice of orbitals often changes a share by 10 to 60% of itself, and typically moves a centre by 0.1 eV, or by 0.3 for an early metal's d and 0.7 for a metal's p."}, "notes": ["Our DFT code projects the states on free atoms' orbitals, made orthogonal by Löwdin's method, and our own script averages over energy, so counts and shares are approximate.", "A shell's centre is the mean energy of the middle 80% of its filled states, over all its element's atoms, and its marks are the means around their 10% and 90% points. Its count includes its share of the bonds, so a formally empty shell has one too.", "Energies are from the Fermi level, and states are counted down to −17 eV. A shell may have gaps between its marks, so its centre is a mean and needn't be a level. Weight in a distant band can pull a mark far out, and the centre too.", "Densities of states are of both spins, and are converged to about 5%, except beside narrow peaks and in dips. Those at the Fermi level are averaged over about 0.1 eV, so beside a steep edge they take in its tail.", "The rest of the states lies in shells that aren't named, such as most elements' outer s, or in no orbital, as between the atoms. Most metals' empty p shells aren't projected on, so their neighbours' counts and shares take in part of that weight.", "The d shell of Sc is wide enough to take in part of the neighbours' states, so its weight in the filled states and at the Fermi level can be too high."], "caution": "The crystal's structure or ground state is in some doubt; see the notes after the results.", "values": {"filled_shells": {"Sc 3d": {"electrons_per_atom": 1.8, "centre_eV": -1.03, "lower_mark_eV": -2.4, "upper_mark_eV": -0.2}, "Zr 4d": {"electrons_per_atom": 3.2, "centre_eV": -1.39, "lower_mark_eV": -2.6, "upper_mark_eV": -0.3}}, "states_at_the_fermi_level_per_eV_per_atom": 0.83, "mean_states_per_eV_per_atom_in_ranges_from_the_fermi_level": {"−1.5 to 0 eV": 0.98, "−0.3 to 0 eV": 0.95, "0 to 0.3 eV": 1.02, "0 to 1.5 eV": 1.06}, "shares_at_the_fermi_level_percent": {"Zr 4d": 56, "Sc 3d": 20, "the rest": 24}, "states_at_the_fermi_level_per_eV_per_atom_of_its_element": {"Sc 3d": 1.15, "Zr 4d": 0.82}}, "structure": {"cell": {"a": 3.12, "b": 34.45, "c": 3.102}, "sites": [["Sc", "2a", 0, 0, 0], ["Mg", "4j", 0, 0.2901, 0.5], ["Zr", "4i", 0, 0.1379, 0], ["Zr", "4j", 0, 0.4277, 0.5]], "relaxed_in": "r²SCAN", "starting_structure": "a calculated one from the Alexandria database"}, "ground_state": {"method": "r²SCAN", "program": "our DFT code", "energy_above_hull_meV_per_atom": 105, "magnetic_order": "ferromagnetic", "kind_of_order_is_decided_in_this_method": false}, "notes_on_the_results": {"notes": ["Within 1.5 eV of the Fermi level the density of states, per eV and atom and averaged over about 0.1 eV, is highest (1.33) at +0.65 eV. Within 1.5 eV of the Fermi level it is lowest (0.83) at the Fermi level.", "The remaining notes are on the crystal's structure and ground state.", "The magnetic order is undecided, since the lowest states are too close to rank with confidence. DFT often gives a metal weak moments that the real one lacks, so this one's may not be real."]}, "run_times": {"this_property": ["Our DFT code, r²SCAN single point with density of states (7 atoms, 11×11×11 k-mesh, 21×21×21 k-mesh for the density of states, spin-polarised): 1.7 min on 16 vCPUs (AMD EPYC)."]}}